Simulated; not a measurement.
{"formula": "SrCr2O4", "space_group": "Pmmn", "property": "electronic permittivity and Born charges", "method": {"name": "HSE06 perturbation theory, with the ions held, on the structure from r²SCAN+U (U = 1 eV on Cr), in its magnetic order and averaged over that order's domains", "program": "dft", "known_error": "In our tests of HSE06 on 15 magnetic insulators, beside four in which it gave no value or didn't finish, the electronic permittivity was typically 6% from the measured one, and no crystal's mean error was much over 10%, except in two compounds of Eu, whose values were 20 and 51% too high."}, "notes": ["The indices and the reflectance, at normal incidence, hold well below the gap and above the vibrations, and the polarisability is by Clausius and Mossotti's relation. A single permittivity is a mean over directions, and the single index and the reflectance follow from the mean electronic permittivity. The principal indices are listed lowest first, and the birefringence is their spread.", "Tensors have x along a and y in the plane of a and b, and a Born tensor is that of the atom at its site's listed position, with a row for each direction of the field. An element's sites are numbered in the structure's order.", "The structure's stability wasn't tested in HSE06.", "The remaining notes are on the crystal's structure and ground state.", "In our tests on oxides, the gap in r²SCAN with a U missed measured ones by 0.5 eV on average, and was about as often too wide as too narrow.", "r²SCAN+U can choose the wrong magnetic order, or give one to a crystal that really has none."], "caution": "Some of these results are doubtful; see the notes after them.", "structure": {"origin_choice": 2, "cell": {"a": 5.88, "b": 11.648, "c": 5.133}, "sites": [["Sr", "2a", 0.25, 0.25, 0.1387], ["Sr", "2b", 0.25, 0.75, 0.4557], ["Cr", "4c", 0, 0, 0], ["Cr", "4e", 0.25, 0.0068, 0.5036], ["O", "4e", 0.25, 0.0915, 0.8346], ["O", "4e", 0.25, 0.5849, 0.1731], ["O", "8g", 0.003, 0.594, 0.6662]], "relaxed_in": "r²SCAN+U (U = 1 eV on Cr)", "starting_structure": "a measured one from the Crystallography Open Database"}, "values": {"electronic_permittivity": 3.94, "refractive_index": 1.98, "principal_refractive_indices": [1.859, 2.039, 2.048], "birefringence": 0.19, "reflectance_below_the_gap": 0.109, "electronic_polarisability_Å3_per_formula_unit": 10.4, "electronic_permittivity_tensor": [[4.16, 0, 0], [0, 3.45, 0], [0, 0, 4.2]], "born_charges_e": [{"site": "Sr1", "mean": 2.67, "tensor": [[2.0, 0, 0], [0, 3.89, 0], [0, 0, 2.13]]}, {"site": "Sr2", "mean": 2.66, "tensor": [[2.03, 0, 0], [0, 3.87, 0], [0, 0, 2.08]]}, {"site": "Cr1", "mean": 2.85, "tensor": [[3.61, 0.04, 0.12], [0.03, 1.45, 0.07], [0.18, -0.03, 3.48]]}, {"site": "Cr2", "mean": 2.86, "tensor": [[3.41, 0, 0], [0, 1.57, -0.04], [0, 0.08, 3.6]]}, {"site": "O1", "mean": -2.1, "tensor": [[-2.2, 0, 0], [0, -1.64, -0.29], [0, -0.27, -2.44]]}, {"site": "O2", "mean": -2.1, "tensor": [[-2.24, 0, 0], [0, -1.63, -0.24], [0, -0.23, -2.44]]}, {"site": "O3", "mean": -2.09, "tensor": [[-2.29, 0.04, 0.12], [0, -1.82, 0], [0.12, 0, -2.15]]}]}, "ground_state": {"method": "r²SCAN+U", "program": "dft", "energy_above_hull_meV_per_atom": 0, "magnetic_order": "antiferromagnetic"}, "notes_on_the_results": {"notes": ["The field's k-mesh was a little too coarse. So HSE06's response is corrected by half of the change that PBEsol+U shows from that mesh to a converged one, since HSE06's electronic permittivity changed by about that share in our tests. Uncorrected, the mean electronic permittivity is 3.90.", "The remaining notes are on the crystal's structure and ground state.", "In its magnetic order, a distortion shifts atoms by up to 0.04 Å, which is averaged out in the structure that is given."]}, "run_times": {"this_property": ["HSE06 single point (28 atoms, 8 k-points, spin-polarised): 39 s on 16 vCPUs (AMD EPYC).", "HSE06 DFPT permittivity and Born charges with their ground state (28 atoms, 8 k-points, spin-polarised): 27 min on 16 vCPUs (AMD EPYC).", "PBEsol+U single point (28 atoms, 24 k-points, spin-polarised): 41 s on 4 vCPUs (AMD EPYC).", "PBEsol+U single point (28 atoms, 120 k-points, spin-polarised): 41 s on 16 vCPUs (AMD EPYC).", "PBEsol+U single point with band energies, 3 runs (28 atoms, 120 k-points, spin-polarised): from 50 s (bands at 10 k-points) to 85 s (bands at 77 k-points) on 16 vCPUs (AMD EPYC), summing to 3.1 min.", "PBEsol+U DFPT permittivity and Born charges with their ground state, 2 runs (28 atoms, spin-polarised): 1.7 min (8 k-points) and 8.7 min (48 k-points) on 16 vCPUs (AMD EPYC).", "Together these used 11 vCPU-hours."]}}